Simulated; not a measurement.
{"material": "amorphous SiO₂/largely crystalline HfO₂ with an oxide layer of 75% Li and 25% Th", "family": "dipole layers between amorphous silica and largely crystalline hafnia", "design": {"dopant": "Th", "codopant": "Li", "share": 75}, "added_cations_1e14_per_cm2": {"Li": 5.44, "Th": 1.81}, "method": "Learned potentials made this structure. NEP89 quenched the two films, and PET-MAD relaxed them, and then, with every mass set to 25 u, melted the middle of the stack at 5000 K, held it at 3200 K for 4.5 ps, cooled it to 1400 K in 9 ps and then to 100 K, and relaxed it. r²SCAN at 500 eV (PAW, Γ point, dipole correction) then relaxed it for up to 12 steps, towards 0.12 eV/Å. Atoms tagged 0 stayed where the potentials put them, and those tagged 2 moved as one body. The undoped stacks' and crystalline oxides' values were calculated beforehand in the DFT code, with the same PAW files. A threshold shift is the vacuum step of a blank, which is the same stack with a layer of HfO₂, less this stack's.", "check_against_measurements": "This method missed its check: for six elements, differences between mean shifts were 0.32 V off, where 0.25 was allowed and predicting no change gives 0.44. That supports a large change's direction, and not its size. The other quantities are unchecked. No measured shift was compared for Li. No measured shift was compared for Th.", "limits": "There is no silicon channel, gate metal or fixed charge, and the layer was put at the interface by hand. The potentials have no explicit long-range electrostatics. PET-MAD's energies favour large dipoles more than r²SCAN's do, so it probably exaggerates differences between layers. The slab's free faces can set its gap. The melt's height is fixed by an assumed volume for each oxide, which the added thickness mostly repeats.", "note": "This is one small glass. Its step scatters from glass to glass by 0.6 to 1.2 V, depending on the layer, so only the mean of many is a prediction. A state's shares are as the DFT code divides it among the atoms, and another division would give other shares.", "zero_of_the_shifts": "The blank only adds HfO₂ to HfO₂, which should shift nothing, yet its vacuum step lies 0.26 ± 0.05 V from that of the stack with no layer, for an unknown cause. So the zero of these shifts is unsure by about that much, and those from the blank were mostly more negative than the measured ones.", "threshold_shift_of_all_cells_V": {"mean": -0.895, "standard_error": 0.072, "cells": 128, "mean_from_the_stack_with_no_layer": -0.631}, "r2SCAN": {"vacuum_step_hafnia_less_silica_eV": -0.006, "slab_gap_eV": 3.917, "highest_filled_state_shares": {"O": 0.95, "Si": 0.0, "Hf": 0.05, "Th": 0.0, "Li": 0.0}, "lowest_empty_state_shares": {"O": 0.4, "Si": 0.0, "Hf": 0.6, "Th": 0.0, "Li": 0.0}, "threshold_shift_V": -1.668, "largest_force_left_eV_per_angstrom": 0.103, "dopants": {"Li": {"effective_coordination_number": 2.7, "oxygen_bond_angstrom": 1.948, "share_of_its_oxygens_on_Si": 0.64, "share_of_its_oxygens_on_Hf": 0.43}, "Th": {"effective_coordination_number": 5.75, "oxygen_bond_angstrom": 2.317, "share_of_its_oxygens_on_Si": 0.42, "share_of_its_oxygens_on_Hf": 0.58}}, "Si_O_Si_bridges": 39, "oxygens_on_one_Si": 18, "O_O_bonds": 0}, "structure_from_the_learned_potentials": {"cell_angstrom": [10.5, 10.5, 28.0], "elements": "O O O Si O O O Si Si Si O O O O Si O O O O O O O O O O Si Si O O O Si Si O Si O O Si O O O Si Si Si O Si O O Si O O O O O O O O Si O Si O O Si Si O Si O Si Si O Si O O O Hf O O Hf O O Hf O O O Hf O O Hf Hf Hf O O Hf Hf O O O Hf Hf O O O O O O O Hf O Hf Hf Hf O O O O O O O Hf O O Hf O O Hf O Hf O O O Hf Hf O Hf O O O O O O O O Hf Hf O O O O O O Th O O Li Li Li Li Li Li Th", "tags": "100111011010110110000010100110101110001000001010011100100010110000110111221221111112122221112211212222122111121212221111221121111111212112222121111111111111111", "positions_angstrom": [[7.57, 0.158, 13.612], [8.244, 7.063, 5.097], [1.873, 1.411, 6.916], [1.778, 2.901, 10.881], [10.173, 9.056, 12.398], [2.335, 6.236, 10.116], [1.326, 9.439, 7.185], [7.125, 6.611, 10.542], [9.589, 2.639, 9.509], [7.905, 9.722, 8.393], [6.488, 2.151, 15.148], [9.821, 8.393, 6.375], [5.768, 7.59, 10.106], [2.675, 1.544, 11.177], [4.308, 3.884, 6.306], [4.003, 2.175, 14.332], [4.934, 3.605, 10.485], [9.495, 9.501, 8.722], [7.973, 9.884, 5.182], [5.726, 4.216, 5.582], [7.394, 2.097, 5.45], [3.8, 10.243, 7.411], [7.383, 8.089, 14.285], [7.485, 3.846, 7.499], [7.151, 5.766, 9.094], [7.238, 3.66, 5.886], [0.405, 1.994, 6.666], [0.255, 2.438, 10.657], [8.422, 7.426, 10.742], [1.698, 5.361, 7.652], [5.879, 9.155, 10.591], [2.68, 9.256, 8.033], [2.363, 3.651, 9.568], [3.107, 10.462, 10.838], [8.291, 2.083, 10.203], [7.784, 0.582, 7.512], [1.443, 4.853, 6.122], [3.001, 4.612, 5.611], [6.209, 5.332, 14.568], [8.394, 4.509, 5.107], [8.338, 4.94, 8.357], [3.43, 1.327, 7.306], [1.965, 6.646, 8.591], [0.536, 7.417, 8.648], [6.568, 9.3, 13.684], [4.382, 4.26, 7.909], [9.399, 4.279, 9.363], [0.031, 8.687, 7.778], [7.431, 8.528, 7.354], [2.305, 9.756, 9.574], [3.61, 5.944, 12.437], [4.646, 10.184, 10.367], [0.649, 3.451, 6.029], [0.347, 5.81, 5.318], [7.046, 9.861, 9.718], [4.195, 2.248, 6.218], [9.213, 5.822, 5.634], [9.158, 5.789, 7.26], [4.943, 2.273, 15.697], [9.852, 1.128, 5.786], [1.874, 4.114, 11.964], [0.959, 2.688, 17.562], [8.248, 0.815, 5.958], [3.086, 7.684, 7.973], [8.273, 8.459, 5.939], [10.147, 2.132, 8.061], [2.177, 5.764, 11.731], [3.942, 3.422, 9.267], [3.798, 1.894, 8.778], [7.348, 1.816, 13.836], [0.979, 6.592, 12.407], [6.664, 5.578, 11.677], [9.174, 0.984, 20.627], [5.251, 9.821, 21.328], [6.694, 2.556, 12.559], [3.977, 2.678, 22.525], [5.45, 6.141, 21.015], [7.262, 9.185, 19.511], [9.54, 7.874, 20.191], [4.09, 4.256, 18.297], [8.946, 2.14, 13.805], [9.748, 7.686, 17.187], [4.54, 0.954, 16.607], [2.87, 7.704, 22.272], [2.427, 9.808, 15.328], [1.082, 4.354, 20.832], [5.344, 2.608, 20.985], [7.804, 0.941, 22.163], [0.413, 6.35, 20.815], [0.263, 4.102, 16.941], [7.916, 2.471, 18.186], [5.544, 9.421, 16.622], [2.63, 4.357, 22.135], [3.431, 9.659, 22.72], [8.972, 3.843, 20.39], [7.341, 6.609, 20.035], [0.012, 2.552, 21.092], [3.652, 0.924, 18.499], [6.05, 8.089, 21.817], [6.899, 5.929, 22.512], [3.836, 4.261, 20.49], [6.365, 4.327, 20.608], [10.32, 5.728, 18.966], [8.764, 9.462, 22.125], [1.176, 8.299, 21.362], [10.456, 7.503, 13.899], [9.64, 10.078, 18.624], [7.519, 6.423, 15.513], [7.84, 0.544, 18.721], [8.025, 7.563, 21.687], [5.288, 9.722, 14.579], [9.173, 2.611, 22.645], [9.994, 9.395, 14.932], [1.499, 2.687, 22.697], [1.601, 6.112, 22.576], [1.154, 0.695, 21.157], [4.569, 9.564, 18.535], [9.022, 4.059, 18.378], [2.546, 2.762, 17.955], [1.902, 0.116, 18.541], [10.262, 9.791, 20.564], [3.904, 7.731, 20.614], [8.064, 5.531, 17.342], [2.828, 0.516, 13.92], [6.188, 10.498, 22.903], [0.758, 6.25, 17.215], [4.738, 3.661, 16.469], [0.11, 2.582, 18.94], [6.155, 9.101, 12.153], [3.634, 7.51, 18.387], [9.82, 0.115, 13.462], [1.259, 7.181, 15.385], [7.936, 4.255, 22.01], [7.179, 10.478, 17.009], [6.467, 0.88, 20.598], [1.648, 7.85, 18.261], [0.612, 1.57, 16.457], [6.698, 2.694, 22.493], [9.329, 5.987, 22.023], [3.854, 0.882, 20.649], [4.055, 5.969, 22.534], [8.148, 7.609, 18.481], [2.73, 1.077, 22.296], [4.954, 6.032, 18.882], [6.82, 7.818, 16.935], [2.946, 9.829, 12.307], [0.998, 1.175, 13.628], [9.245, 6.151, 14.569], [4.961, 2.475, 18.946], [0.705, 9.665, 16.927], [4.168, 7.88, 16.563], [2.654, 5.619, 17.778], [8.572, 2.963, 11.925], [6.49, 2.255, 10.574], [3.007, 7.958, 15.145], [10.027, 8.123, 10.803], [0.038, 2.571, 14.926], [5.302, 6.243, 8.666], [5.22, 4.462, 12.857]]}, "structure_after_r2SCAN": {"cell_angstrom": [10.5, 10.5, 28.0], "elements": "O O O Si O O O Si Si Si O O O O Si O O O O O O O O O O Si Si O O O Si Si O Si O O Si O O O Si Si Si O Si O O Si O O O O O O O O Si O Si O O Si Si O Si O Si Si O Si O O O Hf O O Hf O O Hf O O O Hf O O Hf Hf Hf O O Hf Hf O O O Hf Hf O O O O O O O Hf O Hf Hf Hf O O O O O O O Hf O O Hf O O Hf O Hf O O O Hf Hf O Hf O O O O O O O O Hf Hf O O O O O O Th O O Li Li Li Li Li Li Th", "tags": "100111011010110110000010100110101110001000001010011100100010110000110111221221111112122221112211212222122111121212221111221121111111212112222121111111111111111", "positions_angstrom": [[7.477, 0.288, 13.392], [8.244, 7.063, 5.097], [1.873, 1.411, 6.916], [1.754, 2.891, 10.862], [10.201, 9.181, 12.16], [2.386, 6.21, 10.08], [1.326, 9.439, 7.185], [7.101, 6.624, 10.496], [9.576, 2.637, 9.508], [7.905, 9.722, 8.393], [6.475, 2.225, 15.038], [9.821, 8.393, 6.375], [5.75, 7.606, 10.001], [2.673, 1.548, 11.132], [4.308, 3.884, 6.306], [3.984, 2.365, 14.159], [4.832, 3.663, 10.495], [9.495, 9.501, 8.722], [7.973, 9.884, 5.182], [5.726, 4.216, 5.582], [7.394, 2.097, 5.45], [3.8, 10.243, 7.411], [6.769, 8.5, 14.644], [7.485, 3.846, 7.499], [7.129, 5.752, 9.059], [7.238, 3.66, 5.886], [0.405, 1.994, 6.666], [0.232, 2.409, 10.659], [8.414, 7.43, 10.635], [1.698, 5.361, 7.652], [5.857, 9.149, 10.537], [2.68, 9.256, 8.033], [2.291, 3.613, 9.507], [3.076, 10.456, 10.837], [8.25, 2.124, 10.183], [7.784, 0.582, 7.512], [1.443, 4.853, 6.122], [3.001, 4.612, 5.611], [6.091, 5.487, 14.5], [8.394, 4.509, 5.107], [8.338, 4.94, 8.357], [3.43, 1.327, 7.306], [1.965, 6.646, 8.591], [0.536, 7.417, 8.648], [6.342, 9.574, 13.55], [4.382, 4.26, 7.909], [9.404, 4.283, 9.361], [0.031, 8.687, 7.778], [7.431, 8.528, 7.354], [2.299, 9.753, 9.563], [3.457, 6.061, 12.498], [4.63, 10.192, 10.396], [0.649, 3.451, 6.029], [0.347, 5.81, 5.318], [7.019, 9.885, 9.693], [4.195, 2.248, 6.218], [9.213, 5.822, 5.634], [9.158, 5.789, 7.26], [4.908, 2.369, 15.538], [9.852, 1.128, 5.786], [1.866, 4.135, 11.907], [0.912, 2.746, 17.375], [8.248, 0.815, 5.958], [3.086, 7.684, 7.973], [8.273, 8.459, 5.939], [10.147, 2.132, 8.061], [2.101, 5.798, 11.688], [3.885, 3.431, 9.256], [3.798, 1.894, 8.778], [7.338, 1.934, 13.718], [0.802, 6.608, 12.161], [6.6, 5.623, 11.63], [9.114, 1.047, 20.439], [5.191, 9.884, 21.14], [6.672, 2.731, 12.481], [3.917, 2.741, 22.338], [5.39, 6.204, 20.827], [7.233, 9.254, 19.45], [9.506, 7.941, 20.026], [4.024, 4.314, 18.133], [8.936, 2.241, 13.668], [9.66, 7.748, 16.955], [4.426, 1.03, 16.372], [2.81, 7.767, 22.084], [2.358, 9.797, 15.217], [1.022, 4.417, 20.644], [5.284, 2.671, 20.797], [7.744, 1.004, 21.976], [0.353, 6.414, 20.627], [0.231, 4.152, 16.732], [7.868, 2.514, 18.018], [5.493, 9.428, 16.307], [2.57, 4.42, 21.947], [3.371, 9.722, 22.532], [8.914, 3.902, 20.2], [7.308, 6.648, 19.846], [-0.048, 2.615, 20.904], [3.589, 0.954, 18.3], [5.99, 8.153, 21.629], [6.839, 5.992, 22.325], [3.776, 4.324, 20.302], [6.305, 4.39, 20.42], [10.238, 5.806, 18.765], [8.704, 9.526, 21.938], [1.116, 8.362, 21.174], [10.374, 7.654, 13.683], [9.53, 10.102, 18.432], [7.361, 6.584, 15.464], [7.734, 0.602, 18.572], [7.965, 7.626, 21.499], [4.999, 10.172, 14.22], [9.113, 2.674, 22.457], [9.909, 9.509, 14.677], [1.439, 2.75, 22.51], [1.541, 6.176, 22.388], [1.094, 0.758, 20.969], [4.508, 9.592, 18.25], [8.966, 4.103, 18.188], [2.495, 2.813, 17.754], [1.822, 0.175, 18.358], [10.202, 9.854, 20.376], [3.844, 7.794, 20.426], [8.052, 5.544, 17.077], [2.918, 0.53, 13.895], [6.128, 10.561, 22.715], [0.703, 6.303, 17.032], [4.723, 3.747, 16.323], [0.059, 2.654, 18.748], [6.198, 8.967, 12.084], [3.612, 7.572, 18.14], [9.849, 0.252, 13.212], [1.124, 7.155, 15.15], [7.876, 4.318, 21.823], [7.043, 10.514, 16.876], [6.407, 0.943, 20.411], [1.61, 7.923, 17.996], [0.56, 1.612, 16.283], [6.638, 2.757, 22.306], [9.269, 6.05, 21.835], [3.794, 0.945, 20.462], [3.995, 6.032, 22.346], [8.128, 7.718, 18.368], [2.67, 1.141, 22.108], [4.889, 6.09, 18.69], [6.667, 7.835, 17.01], [2.87, 9.812, 12.282], [1.044, 1.215, 13.502], [8.882, 6.578, 14.184], [4.895, 2.509, 18.756], [0.59, 9.727, 16.745], [4.128, 7.887, 16.281], [2.598, 5.677, 17.573], [8.456, 3.246, 11.85], [6.44, 2.363, 10.573], [2.877, 7.901, 14.938], [10.1, 7.959, 10.734], [0.091, 2.6, 14.729], [5.29, 6.276, 8.626], [5.101, 4.546, 12.845]]}, "run_times": ["melt and quench of 2 cells with the learned potential PET-MAD, 64 runs (159 atoms): 2,558 to 6,768 s each on 4 vCPUs (AMD EPYC, Intel Xeon).", "r²SCAN relaxation, 128 runs (159 atoms): 116 to 1,027 s each on 16 vCPUs (AMD EPYC, Intel Xeon).", "HSE06 single point, 4 runs (159 atoms): 545 to 753 s each on 16 vCPUs (Intel Xeon)."]}